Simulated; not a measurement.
{"property": "the formation energy and dipole of a step, from a vicinal face", "crystal": "hcp Co", "terrace": "(0001)", "step": "the open step along [1-100]", "vicinal_face": "(11-28)", "PBEsol_sizes_ang": {"terraces' width": 4.91, "step's period": 4.25, "step's height": 1.98}, "series": ["The open step along [1-100] on Co(0001), by the terraces' width", "The open step along [1-100] between (0001) terraces, on the (11-28) faces of hcp crystals, by the crystal"], "method": "Plane-wave PAW DFT in VASP 6.6.1, in r²SCAN+rVV10, PBEsol, RPBE and LDA, with the dataset Co (made for PBE), a cutoff of 400 eV and 0.3 eV of first-order Methfessel–Paxton smearing, from which the energies are extrapolated to none. In rVV10, b is 11.95. PBEsol relaxed the atoms, keeping their symmetry, until no force passed 0.008 eV/Å, with rough real-space projectors and 21 k-points in the whole zone. Each method's energy is a single point on that structure, stretched to the method's own bulk lattice, on 90 k-points in PBEsol and as dense a mesh in the others. Each slab's energy includes a small correction for the truncation of its Ewald sum. The runs began ferromagnetic, with collinear spins. There is no spin–orbit, zero-point or thermal term. No reconstruction was tried, though some real faces and edges have one.", "definitions": "A vicinal face is a regular staircase of terraces and steps, each one layer high. The step's energy is the face's energy less that of its terraces, for each period or length of step, so it includes the steps' interaction at this spacing. The terraces' part is read from a straight line through the energies of relaxed flat slabs of 4 to 13 layers, whose single points have 2025 k-points, at as many Co atoms for the area projected on the terrace. That fit, and the mean that gives the terrace's work function, weight the thicker slabs more. The crystal's two sorts of layer take turns, so the values are means over the two steps of a cell. The dipole is the fall in the work function from the flat terrace's, times the face's area for each period of step and the vacuum's permittivity, and is positive with its positive end outward. Each slab was cut from the bulk crystal with a centre of inversion, so that its two faces are alike, and no atom is held. Lengths are in Å, and atoms are listed from the outermost in. Neighbours are those within 2.92 Å as cut. An atom's move and the mean change in its distances to them are from the slab as cut. Its d centre is the mean energy of its filled d states, relative to the Fermi level. Its moment is that within its PAW sphere.", "known_errors": "This method missed our check against 13 measured step energies, some of which are free energies at high temperature. r²SCAN+rVV10's median error was 17% (PBEsol 11%, LDA 14%, RPBE 41%), within our mark of 20%, but only 61% of clearly different pairs came in the right order, where we asked for 80%. Its eight values on Cu, Ag, Pt and Pb were all within 20%, and two on TiN(100) within 31%. On Nb(110) it was five times the measured value, whose surface probably held oxygen. Its dipoles were 28% under the measured one on Cu(111), and 76% under on Pt(111). In PBEsol tests, steps' energies on Cu(111), Cu(100), Ru(0001), Mo(110) and Ir(111) stayed within ±1.5% in slabs 16 to 24 Å thick. Al's were up to 17% higher at 18 Å than at 24 Å with a denser k-mesh and wider smearing, and their dipoles were up to 3.5 times as large, or of the other sign. From 24 to 36 Å, four of Al's then stayed within ±3%, though their dipoles still moved by 10 to 28%. One on Ir(110) varied by ±9% from 18 to 30 Å, one on Pb(100) by ±10% from 18 to 24 Å, and one on Pb(111) by ±13% from 18 to 36 Å. On wide terraces of Cu and Ag, a k-mesh 1.7 times as dense each way moved them by 1 to 3%. Relaxing in each method moved those on Cu, Ru, Mo and TiN(100) by at most 0.5%. None of 13 steps found a lower structure when shaken in a cell twice as long. For cobalt, r²SCAN+rVV10 may be unreliable. Unlike PBEsol, RPBE and the LDA, it puts the fcc crystal below the hcp one in our runs, and its energies of steps on fcc Co(100) are 53 to 71% above PBEsol's.", "step_energy_meV_per_period": {"r²SCAN+rVV10": 832, "PBEsol": 916, "RPBE": 739, "LDA": 977}, "step_energy_meV_per_ang": {"r²SCAN+rVV10": 194.9, "PBEsol": 215.4, "RPBE": 169.8, "LDA": 232.2}, "agreement": "The methods agree on its sign, and their range is 27% of their mean.", "changes_in_PBEsol's_energy_per_period_in_numerical_checks": {"a slab about 13 Å thick in place of 18": "-7 meV (1%)", "a k-mesh about 1.25 times as coarse each way": "+1 meV (0%)", "the two flat slabs of the nearest thicknesses in place of the line through all": "-2 meV (0%)"}, "vicinal_face's_surface_energy_J_per_m2": {"r²SCAN+rVV10": 2.929, "PBEsol": 2.992, "RPBE": 2.231, "LDA": 3.274}, "vicinal_face's_work_function_eV": {"r²SCAN+rVV10": 4.47, "PBEsol": 4.51, "RPBE": 4.19, "LDA": 4.81}, "step_dipole_debye_per_period": {"r²SCAN+rVV10": 0.368, "PBEsol": 0.359, "RPBE": 0.345, "LDA": 0.342}, "change_in_PBEsol's_dipole_on_the_thinner_slab": "+0.011 debye (3%)", "in_PBEsol": {"missing_neighbours_per_period_beyond_the_terraces'": 4.0, "estimate_from_the_terrace's_energy_and_square_roots_of_neighbour_counts_meV_per_period": 1252, "fall_in_the_step's_energy_by_relaxation_meV_per_period": 81, "slab": {"face": "(11-28)", "atoms": {"Co": 72}, "thickness_in_the_terrace's_layers": 9.0, "cell_ang": [[4.25, 0.0, 0.0], [0.0, 10.585, 0.0], [0.0, 0.0, 28.1]], "upper_face's_atoms_that_lack_neighbours": ["Co at 3.92 1.33 21.95; 6 neighbours; moved by +0.02 -0.06 -0.13; bonds -2.8%; d centre -2.05 eV; 1.89 μB", "Co at 2.46 6.62 21.95; 6 neighbours; moved by -0.02 -0.06 -0.13; bonds -2.8%; d centre -2.05 eV; 1.89 μB", "Co at 1.79 0.25 21.55; 8 neighbours; moved by +0.02 +0.00 -0.08; bonds -1.6%; d centre -2.02 eV; 1.73 μB", "Co at 0.34 5.54 21.55; 8 neighbours; moved by -0.02 +0.00 -0.08; bonds -1.6%; d centre -2.02 eV; 1.73 μB", "Co at 3.90 9.68 21.13; 9 neighbours; moved by +0.01 -0.02 -0.04; bonds -1.2%; d centre -2.08 eV; 1.70 μB", "Co at 2.47 4.39 21.13; 9 neighbours; moved by -0.01 -0.02 -0.04; bonds -1.2%; d centre -2.08 eV; 1.70 μB", "Co at 1.77 8.56 20.75; 10 neighbours; moved by +0.00 +0.00 +0.04; bonds -0.3%; d centre -2.09 eV; 1.65 μB", "Co at 0.35 3.27 20.75; 10 neighbours; moved by +0.00 +0.00 +0.04; bonds -0.3%; d centre -2.09 eV; 1.65 μB", "Co at 3.92 7.42 20.31; 11 neighbours; moved by +0.03 +0.00 +0.06; bonds -0.2%; d centre -2.22 eV; 1.63 μB", "Co at 2.45 2.13 20.31; 11 neighbours; moved by -0.03 +0.00 +0.06; bonds -0.2%; d centre -2.22 eV; 1.63 μB"]}}, "terrace's_surface_energy_J_per_m2": {"r²SCAN+rVV10": 2.528, "PBEsol": 2.523, "RPBE": 1.865, "LDA": 2.764}, "terrace's_work_function_eV": {"r²SCAN+rVV10": 5.08, "PBEsol": 5.11, "RPBE": 4.74, "LDA": 5.39}, "bulk_lattices_ang": {"r²SCAN+rVV10": {"a": 2.465, "c": 4.004}, "PBEsol": {"a": 2.454, "c": 3.961}, "RPBE": {"a": 2.514, "c": 4.067}, "LDA": {"a": 2.43, "c": 3.918}}, "bulk_moments_muB": {"r²SCAN+rVV10": 1.8, "PBEsol": 1.59, "RPBE": 1.66, "LDA": 1.51}, "run_times": ["r²SCAN+rVV10 fit of a bulk lattice, in VASP (2 atoms): 2,502 s on 16 vCPUs (AMD EPYC).", "PBEsol fit of a bulk lattice, in VASP (2 atoms): 775 s on 16 vCPUs (AMD EPYC).", "RPBE fit of a bulk lattice, in VASP (2 atoms): 839 s on 16 vCPUs (AMD EPYC).", "LDA fit of a bulk lattice, in VASP (2 atoms): 757 s on 16 vCPUs (AMD EPYC).", "PBEsol relaxation of a slab, in VASP, 2 runs (52 to 72 atoms): 1,369 to 3,274 s each on 32 vCPUs (AMD EPYC).", "r²SCAN+rVV10 single point of a slab, in VASP (72 atoms): 15,121 s on 32 vCPUs (AMD EPYC).", "PBEsol relaxation of a slab, in VASP, 10 runs (4 to 13 atoms): 92 to 973 s each on 16 vCPUs (AMD EPYC).", "r²SCAN+rVV10 single point of a slab, in VASP, 11 runs (4 to 13 atoms): 353 to 4,130 s each on 16 vCPUs (AMD EPYC, Intel Xeon).", "PBEsol single point of a slab, in VASP, 3 runs (52 to 72 atoms): 4,595 to 11,656 s each on 32 vCPUs (AMD EPYC).", "PBEsol single point of a slab, in VASP, 11 runs (4 to 13 atoms): 109 to 1,658 s each on 16 vCPUs (AMD EPYC).", "RPBE single point of a slab, in VASP (72 atoms): 10,034 s on 32 vCPUs (AMD EPYC).", "RPBE single point of a slab, in VASP, 11 runs (4 to 13 atoms): 114 to 1,764 s each on 16 vCPUs (AMD EPYC).", "LDA single point of a slab, in VASP (72 atoms): 11,719 s on 32 vCPUs (AMD EPYC).", "LDA single point of a slab, in VASP, 11 runs (4 to 13 atoms): 99 to 1,469 s each on 16 vCPUs (AMD EPYC)."]}